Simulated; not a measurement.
{"formula": "Ba2CaTeO6", "space_group": "Fm-3m", "property": "point defect", "of": {"defect": "Ca on Ba's site"}, "method": {"name": "HSE06 supercell at one k-point, with the atoms held where r²SCAN left them after a search in PBEsol, and corrected for its size", "program": "VASP 6.6.1, with our DFT code for the band gap and the permittivities, and pydefect 0.10.1 for the correction", "known_error": "This sort of defect wasn't checked systematically, but donors' levels deeper than 0.1 eV were 0.3 eV from measured ones on average, and anion vacancies' 0.5 eV; it binds localised holes less deeply than our study in r²SCAN, by up to 2 eV in the widest gaps."}, "notes": ["An electron that might trap itself beside it wasn't sought.", "The remaining notes are on the crystal's structure and ground state.", "The gap in r²SCAN is typically 20 to 30% too narrow, by our tests."], "caution": "Some of these results are doubtful; see the notes after them.", "structure": {"cell": {"a": 8.409}, "sites": [["Ba", "8c", 0.25, 0.25, 0.25], ["Ca", "4a", 0, 0, 0], ["Te", "4b", 0.5, 0.5, 0.5], ["O", "24e", 0.2705, 0, 0]], "relaxed_in": "r²SCAN", "starting_structure": "a calculated one from the Materials Project"}, "values": {"stable_charges": null, "transition_levels": null}, "ground_state": {"method": "r²SCAN", "program": "our DFT code", "energy_above_hull_meV_per_atom": 0, "magnetic_order": "none"}, "notes_on_the_results": {"notes": ["Charges from +2 to −2 were calculated, in a supercell of 60 atoms whose images lie 10.3 Å apart. There, at one mean-value k-point, away from Γ, VASP relaxed 18 defect structures with PBEsol, and then, with r²SCAN, the best at each charge that the defect held. A relaxation stops, often at its first step in the second functional, once it is predicted to gain under 4 meV more in the first or 8 meV in the second, and that gain is counted. One that runs out of steps may have up to 50 meV left. The size correction (after Kumagai and Oba) uses a static permittivity of 17.1.", "VASP then ran HSE06 on five of the defect's structures and on the perfect cell, with the atoms held. Those are the states that were stable in r²SCAN or might become so, and the hybrid hasn't tested any other charge. The valence-band top is the perfect cell's highest level, moved by r²SCAN's step from its k-point to the true top, and the gap of 5.2 eV is HSE06's by our DFT code. These values leave out spin–orbit coupling, which hardly changes the ground state's gap.", "Its levels in HSE06 aren't settled, since the study in r²SCAN, with self-interaction taken out, traps a hole on it, and the hybrid binds it less than that study does, and by under 0.6 eV if at all, on a structure from that study.", "Counting from the valence-band top, the study from r²SCAN's energies, in the same gap, has (+1/0) at 0.64 eV; (0/−2) at 4.62 eV. That study's energy at a charge of +1 isn't plain r²SCAN's, whose self-interaction tends to spread a carrier. The trapped hole's energy is taken from its orbital, as calculated in the same structure without that carrier.", "These further numbers aren't settled. By HSE06's own states, at +2, +1, 0, −1 and −2, (+2/+1) lies 0.17 eV above the valence-band top, (+1/0) lies 0.25 eV above the valence-band top and (0/−2) lies 0.71 eV below the conduction-band bottom."]}, "run_times": {"this_property": ["Our DFT code, HSE06 single point with band energies (10 atoms, 4×4×4 k-mesh, bands at 1 k-point): 30 s on 16 vCPUs (AMD EPYC).", "Our DFT code, r²SCAN single point with band energies (10 atoms, 5×5×5 k-mesh, bands at 4 k-points): 4 s on 4 vCPUs (AMD EPYC).", "Our DFT code, r²SCAN DFPT Γ-point phonons, permittivity and Born charges with their ground state (10 atoms, 4×4×4 k-mesh, further k-points of its own for the field's response): 63 s on 4 vCPUs (Intel Xeon Platinum 8488C).", "pydefect, finite-size charge corrections, 33 runs: 2 to 4 s each on 4 vCPUs, summing to 76 s.", "Its runs, timed or not, include those on the perfect crystal, and the semilocal search for the defect's structures."]}}